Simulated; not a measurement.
{"formula": "YCuAl2", "space_group": "R-3m", "property": "relaxed structure and formation energy", "method": {"name": "r²SCAN", "program": "dft", "known_error": "On alloys and other crystals with few anions or none in our tests, it missed measured formation enthalpies by 0.05 eV per atom and volumes by 1.5% on average. Its competing phases and elements may have used any of our builds. Put on one zero, their energies agreed within 0.13 meV per atom in nine of ten, but about one magnetic run in fifty ended in another state."}, "notes": ["A learned potential took the relaxation's first steps, and DFT finished it. No distortion of lower symmetry was looked for, except any that an order of spins or orbitals brings, so the crystal may be unstable against one.", "The hull is built from a list of measured and predicted phases of these elements, in the same method. Most of those were relaxed by a learned potential and then loosely by DFT, which in a few left the potential's cell as it was.", "In our tests the cohesive energies of 22 transition metals missed by 0.4 eV per atom on average, and a compound carries its elements' errors in proportion.", "The states at the Fermi level are averaged over about 0.1 eV.", "A label such as Y1 counts that element's sites, in the structure's order.", "The formation energy is relative to hcp Y (ferromagnetic in r²SCAN, unlike the real metal; the moments lower that metal by about 40 meV per Y atom), fcc Cu and fcc Al.", "Our list of phases has no other structure of this formula, so none was compared."], "structure": {"cell": {"a": 5.445, "c": 25.109}, "sites": [["Y", "3a", 0, 0, 0], ["Y", "6c", 0, 0, 0.1423], ["Cu", "3b", 0, 0, 0.5], ["Cu", "6c", 0, 0, 0.3346], ["Al", "18h", 0.166, 0.834, 0.253]], "relaxed_in": "r²SCAN", "before_relaxation": {"source": "a calculated one from the Alexandria database", "space_group": "R-3m", "cell": {"a": 5.499, "c": 25.058}, "sites": [["Y", "3a", 0, 0, 0], ["Y", "6c", 0, 0, 0.1415], ["Cu", "3b", 0, 0, 0.5], ["Cu", "6c", 0, 0, 0.3345], ["Al", "18h", 0.166, 0.834, 0.2525]]}}, "values": {"formation_energy_eV_per_atom": -0.5, "energy_above_hull_meV_per_atom": 18, "cohesive_energy_eV_per_atom": 4.3, "band_gap_eV": 0.0, "states_at_fermi_level_per_eV_per_atom": 0.53, "unenhanced_sommerfeld_coefficient_mJ_per_K2_per_mol_of_atoms": 1.25, "density_g_per_cm3": 4.79, "volume_Å3_per_atom": 17.91, "magnetic_order": "none", "dimensions_of_bonding": 3, "is_polar": false, "nearest_neighbours_Å": {"Cu–Al": 2.54, "Y–Al": 3.14, "Y–Cu": 3.14}, "neighbours": {"Y1": "6 Cu at 3.14 Å, 12 Al at 3.39 Å and 2 Y at 3.57 Å", "Y2": "9 Al (6 at 3.14 and 3 at 3.19 Å), 3 Cu at 3.20 Å and 4 Y (3 at 3.37 and 1 at 3.57 Å)", "Cu1": "6 Al at 2.68 Å and 6 Y at 3.20 Å [icosahedron]", "Cu2": "6 Al (3 at 2.54 and 3 at 2.58 Å), 3 Y at 3.14 Å and 3 Cu at 3.14 Å", "Al": "3 Cu (1 at 2.54, 1 at 2.58 and 1 at 2.68 Å), 4 Al (2 at 2.71 and 2 at 2.73 Å) and 5 Y (2 at 3.14, 1 at 3.19 and 2 at 3.39 Å) [icosahedron]"}, "lowest_mixture_of_other_formulas": [{"formula": "Y2Cu5Al5", "space_group": "Pmmm", "share_of_atoms": 0.5, "formation_energy_eV_per_atom": -0.481, "structure_is_from": "Alexandria"}, {"formula": "YAl2", "space_group": "Fd-3m", "share_of_atoms": 0.375, "formation_energy_eV_per_atom": -0.581, "structure_is_from": "the Materials Project"}, {"formula": "YCuAl", "space_group": "P-62m", "share_of_atoms": 0.125, "formation_energy_eV_per_atom": -0.483, "structure_is_from": "the Materials Project"}], "energy_above_that_mixture_meV_per_atom": 18}, "notes_on_the_results": {"notes": ["The relaxed crystal is itself among the listed phases, one from Alexandria.", "Weak moments appear on a coarse mesh of k-points, but not on the finest."]}, "run_times": {"relaxation_and_ground_state": ["The learned potential PET-MAD, first guess at the structure, which DFT may not use (12 atoms): 10 s on 4 vCPUs (AMD EPYC).", "r²SCAN single point, 7 runs (12 atoms): from 8 s (49 k-points, spin-polarised) to 21 s (196 k-points, spin-polarised, light settings) on 4 vCPUs (Intel Xeon), summing to 98 s.", "r²SCAN single point, 6 runs (spin-polarised): from 17 s (24 atoms, 100 k-points, light settings) to 28 s (24 atoms, 98 k-points, light settings) on 16 vCPUs (AMD EPYC), summing to 2.1 min.", "r²SCAN relaxation, 2 runs (12 atoms, 196 k-points, spin-polarised, 5 steps): 16 s each on 16 vCPUs (AMD EPYC).", "r²SCAN single point with band energies (12 atoms, 196 k-points, bands at 150 k-points): 10 s on 16 vCPUs (AMD EPYC).", "Together these used 52 vCPU-minutes."]}}